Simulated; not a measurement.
{"formula": "Rb5I4Cl", "space_group": "Immm", "property": "effective masses", "method": {"name": "r²SCAN+rVV10 without spin–orbit coupling or phonons, as the bare bands' conductivity masses, averaged over each edge's carriers at 300 K", "program": "Our DFT code and BoltzTraP2 26.3.1", "known_error": "In our tests against HSE06 with spin–orbit coupling, r²SCAN's mean masses were 8% off for the electrons of 12 semiconductors and 13% off for the holes of nine, which were mostly too light."}, "notes": ["A carrier's mass is the harmonic mean over directions.", "The distance to the next band is the least at one k-point, among the states within 0.1 eV of the edge.", "Spin–orbit coupling on its heavy atoms can change the masses markedly.", "The remaining notes are on the crystal's structure and ground state.", "The gap of a halide in r²SCAN+rVV10 is typically 25 to 35% too narrow, by our tests.", "With spin–orbit coupling a gap in r²SCAN+rVV10 is usually too narrow, so it needn't be nearer the real one than the gap without."], "values": {"electron_mass_mₑ": 0.37, "electron_masses_by_direction_mₑ": {"along c": 0.36, "along b": 0.36, "along a": 0.38}, "electron_density_of_states_mass_mₑ": 0.36, "effective_density_of_conduction_states_at_300_K_per_cm3": 5.4e+18, "conduction_bottom_at": "Γ", "distance_to_the_next_conduction_band_eV": 0.88, "hole_mass_mₑ": 2.8, "hole_masses_by_direction_mₑ": {"along a": 1.7, "along b": 2.4, "along c": 13}, "hole_density_of_states_mass_mₑ": 3.1, "effective_density_of_valence_states_at_300_K_per_cm3": 1.3e+20, "valence_top_at": "Γ", "distance_to_the_next_valence_band_eV": 0.0}, "structure": {"cell": {"a": 5.029, "b": 7.187, "c": 25.373}, "sites": [["Rb", "2a", 0, 0, 0], ["Rb", "4i", 0, 0, 0.2037], ["Rb", "4i", 0, 0, 0.413], ["I", "4j", 0.5, 0, 0.1003], ["I", "4j", 0.5, 0, 0.3072], ["Cl", "2d", 0.5, 0, 0.5]], "relaxed_in": "r²SCAN+rVV10", "starting_structure": "a calculated one from the Alexandria database"}, "ground_state": {"method": "r²SCAN+rVV10", "program": "our DFT code", "energy_above_hull_meV_per_atom": 15, "magnetic_order": "none"}, "repeats": [{"of": "a calculation of effective masses", "report": ["Carrier masses, on the structure that our DFT code relaxed, by BoltzTraP2 on VASP's bands in r²SCAN+rVV10 without spin–orbit coupling, whose gap is 4.38 eV. They are averaged over the carriers in all of a band edge's valleys at 300 K, with one relaxation time.", "Electrons, whose edge lies at Γ: 0.36 mₑ along c, 0.36 along b and 0.38 along a, with a harmonic mean of 0.37. Their density-of-states mass, with all bands and valleys, is 0.36 mₑ. At the edge's own wavevector, the next band lies 1.22 eV higher. Among the states within 0.1 eV of the edge, that vertical distance falls to about 0.88 eV.", "Holes, whose edge lies at Γ: 1.67 mₑ along a, 2.43 along b and 12.7 along c, with a harmonic mean of 2.75. Their density-of-states mass, with all bands and valleys, is 3.06 mₑ. At the edge's own wavevector, the next band lies 0.04 eV lower. Among the states within 0.1 eV of the edge, that vertical distance falls to zero.", "Each run chooses its own uniform k-mesh, which here has 120 points, so part of any difference from another run may be the mesh's."], "run_times": {"this_calculation": ["BoltzTraP2, band interpolation and Boltzmann transport (10 atoms, 9 bands, 244 irreducible k-points): 7 s on 4 vCPUs (AMD EPYC)."]}}], "run_times": {"this_property": ["Our DFT code, r²SCAN+rVV10 single point with band energies, 6 runs (10 atoms, 25 k-points): from 4 s (bands at 35 k-points) to 37 s (bands at 320 k-points) on 16 vCPUs, summing to 1.9 min.", "BoltzTraP2, band interpolation and Boltzmann transport (10 atoms, 9 bands, 244 irreducible k-points): 9 s on 4 vCPUs (AMD EPYC).", "Together these used 30 vCPU-minutes."]}}